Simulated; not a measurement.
{"formula": "SrGeO3", "space_group": "P-1", "property": "point defect", "of": {"defect": "As on Ge's site", "site": ["Ge", "2i", 0.2406, 0.2034, 0.861]}, "method": {"name": "r²SCAN supercell at one k-point, searched from several starting structures in PBEsol, relaxed in VASP, given its energies by single points in our DFT code, corrected for its size, and set against HSE06's band edges", "program": "VASP 6.6.1 for the supercells' structures, with our DFT code for their energies, our DFT code for the band edges and the permittivity, and pydefect 0.10.1 for the correction", "known_error": "Twenty donors' levels were 0.15 eV from measured ones on average, but the seven deeper than 0.1 eV were 0.4 off and the worst 1.4; formation energies were 0.5 eV off for Schottky and Frenkel pairs, nearly all in halides, and a like calculation of neutral oxygen vacancies was 0.8 eV off. All those tests but the oxygen vacancies' had VASP's energies for the supercells, and not our DFT code's. The cells weren't relaxed again in our DFT code, which would usually change the energies only slightly. A capture's relaxation and emission peak are more sensitive to that."}, "notes": ["The remaining notes are on the crystal's structure and ground state.", "The gap in r²SCAN is typically 20 to 30% too narrow, by our tests."], "caution": "Some of these results are doubtful; see the notes after them.", "values": {"host_band_gap_eV": 5.25, "stable_charges": [1, -1], "transition_levels": [{"charges": "+1/-1", "above_valence_band_eV": 3.64, "below_conduction_band_eV": 1.61}], "formation_energy_with_fermi_level_at_valence_band_top_eV": {"+1": -2.42, "0": 1.62, "-1": 4.86}, "formation_energy_with_fermi_level_in_mid_gap_eV": 0.2, "growth_for_these_energies": {"favours_the_defect": "most", "chemical_potentials_from_elements_at_0_K_eV": {"As": 0.0, "Ge": -0.93}, "in_equilibrium_with": ["elemental As", "solid Sr₃(AsO₄)₂ from the Materials Project", "solid SrGe₄O₉ from the Materials Project"]}, "capture_of_a_carrier": {"charge_before": -1, "captures": "hole", "zero_phonon_line_eV": 3.24, "relaxation_energy_eV": 1.47, "mean_phonon_energy_meV": 47, "huang_rhys_factor": 31.6, "classical_barrier_to_nonradiative_capture_eV": 0.53, "emission_peak_if_radiative_eV": 1.77, "emission_width_at_300_K_eV": 0.73}}, "structure": {"cell": {"a": 8.664, "b": 9.956, "c": 11.178, "alpha": 73.93, "beta": 89.95, "gamma": 77.87}, "sites": [["Sr", "2i", 0.0681, 0.1484, 0.1562], ["Sr", "2i", 0.1011, 0.1488, 0.5155], ["Sr", "2i", 0.2483, 0.4979, 0.0105], ["Sr", "2i", 0.2486, 0.5023, 0.5087], ["Sr", "2i", 0.4153, 0.8501, 0.3371], ["Sr", "2i", 0.4237, 0.8425, 0.9858], ["Ge", "2i", 0.0032, 0.4952, 0.7507], ["Ge", "2i", 0.1056, 0.7909, 0.2165], ["Ge", "2i", 0.2406, 0.2034, 0.861], ["Ge", "2i", 0.2546, 0.7949, 0.7108], ["Ge", "2i", 0.4, 0.2037, 0.359], ["Ge", "2i", 0.4972, 0.5068, 0.7487], ["O", "2i", 0.0037, 0.5866, 0.86], ["O", "2i", 0.0426, 0.4141, 0.4035], ["O", "2i", 0.0774, 0.8963, 0.635], ["O", "2i", 0.0903, 0.1094, 0.8434], ["O", "2i", 0.1234, 0.6265, 0.178], ["O", "2i", 0.1308, 0.7631, 0.3757], ["O", "2i", 0.1849, 0.3684, 0.7403], ["O", "2i", 0.2308, 0.8965, 0.1409], ["O", "2i", 0.2436, 0.76, 0.8708], ["O", "2i", 0.2507, 0.2393, 0.0035], ["O", "2i", 0.2732, 0.1024, 0.3294], ["O", "2i", 0.3148, 0.6288, 0.6745], ["O", "2i", 0.3675, 0.2398, 0.5009], ["O", "2i", 0.3836, 0.3672, 0.2382], ["O", "2i", 0.4015, 0.8937, 0.6467], ["O", "2i", 0.42, 0.0971, 0.8444], ["O", "2i", 0.4539, 0.5865, 0.3588], ["O", "2i", 0.4949, 0.4154, 0.903]], "relaxed_in": "r²SCAN", "starting_structure": "a measured one from the Crystallography Open Database"}, "ground_state": {"method": "r²SCAN", "program": "our DFT code", "energy_above_hull_meV_per_atom": 0, "magnetic_order": "none"}, "notes_on_the_results": {"notes": ["Charges from +1 to −1 were calculated, in a supercell of 120 atoms whose images lie 11.7 Å apart. There, at one mean-value k-point, away from Γ, VASP relaxed 14 defect structures with PBEsol, and then, with r²SCAN, the best at each charge that the defect held. A relaxation stops, often at its first step in the second functional, once it is predicted to gain under 4 meV more in the first or 8 meV in the second, and that gain is counted. One that runs out of steps may have up to 50 meV left. The size correction (after Kumagai and Oba) uses a static permittivity of 8.2 to 10.4 by axis. Of three sites it is on the one that is lowest at a charge of +1, by 0.00 and 0.01 eV in PBEsol. Its other charges were started only there, and on another site its levels may differ. Of the six sites that Ge has, only three were calculated.", "Aligned by the mean electrostatic potential, HSE06's valence-band top lies 0.80 eV below r²SCAN's, and its conduction-band bottom 0.31 eV above r²SCAN's, whose gap is 4.14 eV with the supercell's settings. Unless it is said below, a deep level stays put while those edges move, so its depth changes by that edge's shift.", "The formation energies and levels are from single points in our DFT code with r²SCAN, at the same k-point, on the structures that VASP relaxed: the perfect cell's and the defect's at charges of +1, 0 and −1. The elements' energies are our DFT code's too, as the chemical potentials are. The structures, the spins, the orbitals that decide which states count and the relaxation that follows a capture are VASP's. So are r²SCAN's own gap and band edges above, and the energy by which the perfect crystal traps a carrier, which therefore compares only roughly with the energies here.", "The level (+1/−1) takes more than one electron at once (negative U), and there the charge 0 lies 0.40 eV higher.", "At a charge of +1, it has 4 O at 1.68 to 1.74 Å, where Ge had 4 O at 1.73 to 1.80 Å. At a charge of −1, it has 3 O at 1.76 to 1.88 Å, where Ge had 4 O at 1.73 to 1.80 Å (of which 1 O is now 2.51 Å away), and lies 0.5 Å off the site, and one O atom has moved 1.0 Å away from the defect's site.", "At a charge of −1 the defect can capture a hole from the valence-band top, which frees 3.24 eV. The atoms then move, by 4.0 amu^½ Å in mass-weighted distance, and give 1.47 eV to phonons, so the emission peaks at 1.77 eV. Of that relaxation, 0.34 eV is the correction for the cell's size, mostly for the ions' polarisation beyond it. The motion and its forces are only those within the cell. By the forces that set off that motion, the phonons' mean energy is 47 meV, and so the Huang–Rhys factor is 32. That makes the band 0.62 eV wide at half its height in the cold, and 0.73 eV at 300 K. The two states' parabolas cross 0.53 eV up, which is the classical barrier to capture without light. Any error in HSE06's gap passes into these energies. This capture is at the level (0/−1), 3.24 eV above the valence-band top and 2.01 eV below the conduction-band bottom. That isn't among the levels above, since the state at a charge of 0 misses being stable by 0.40 eV where it comes nearest. In that state, with one unpaired electron and 85% of the atoms' spin on two O and one As, it has 4 O at 1.72 to 2.01 Å, where Ge had 4 O at 1.73 to 1.80 Å, and one O atom has moved 0.7 Å off its site. Stiff modes rule the phonons' mean energy, so the Huang–Rhys factor is a lower bound. The hole is taken from its band's edge, though by this method it first traps itself in this crystal, by 0.95 eV, which would lower the zero-phonon line by as much. In our tests in GaN, this method's emission peaks were 0.15 to 0.9 eV too low.", "O₂ is taken as no richer than at 1000 K and 1 bar, and all else is at 0 K. With the Fermi level less than 2.42 eV above the valence-band top, or less than 0.39 eV below the conduction-band bottom, its energy is below zero, so it would form until it had pushed the Fermi level back.", "Only the nearest neighbours are listed, so longer bonds may be left out. HSE06 often makes so wide a gap too narrow, by a few tenths of an eV or, in the widest, by over 2 eV, so levels may lie further from one edge or both than is given, and one just inside the true gap may be missed. The edges' error also passes into the formation energies of charged states, and of those with a shallow or localised carrier."]}, "run_times": {"this_property": ["Our DFT code, r²SCAN single point (60 atoms, 12 k-points): 23 s on 4 vCPUs (Intel Xeon 6975P-C).", "Our DFT code, HSE06 single point with band energies (60 atoms, 8 k-points, bands at 1 k-point): 7.6 min on 32 vCPUs (Intel Xeon).", "Our DFT code, r²SCAN single point with band energies (60 atoms, 24 k-points, bands at 4 k-points): 90 s on 4 vCPUs (Intel Xeon 6975P-C).", "Our DFT code, r²SCAN DFPT Γ-point phonons, permittivity and Born charges with their ground state (60 atoms, 12 k-points, further k-points of its own for the field's response): 6.8 min on 16 vCPUs (AMD EPYC).", "pydefect, finite-size charge corrections, 14 runs: 2 to 4 s each on 4 vCPUs, summing to 36 s.", "Our DFT code, r²SCAN single point, 4 runs (120 atoms, 1 k-point): from 53 s (charged cell) to 2.2 min (spin-polarised) on 4 vCPUs (Intel Xeon), summing to 6.1 min.", "Its runs, timed or not, include those on the perfect crystal, and any on an element, but not those behind its hull of competing phases."]}}